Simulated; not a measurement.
{"formula": "RbNaTlSb", "space_group": "R3m", "property": "effective masses", "method": {"name": "r²SCAN+rVV10 without spin–orbit coupling or phonons, as the bare bands' conductivity masses, averaged over each edge's carriers at 300 K", "program": "The DFT code and BoltzTraP2 26.3.1", "known_error": "Without spin–orbit coupling, masses in compounds of Tl, Pb, Bi, Po or At can be far off, and in our tests on two lead chalcogenides were about four times the measured ones or more."}, "notes": ["A carrier's mass is the harmonic mean over directions.", "The distance to the next band is the least at one k-point, among the states within 0.1 eV of the edge.", "Spin–orbit coupling on its heavy atoms can change the masses markedly.", "Coordinates of k are in the reciprocal axes of the conventional cell.", "The remaining notes are on the crystal's structure and ground state.", "Without spin–orbit coupling, a narrow gap in r²SCAN+rVV10 of a compound of Sb, Te, Hg or Tl can be too wide as well as too narrow.", "With spin–orbit coupling a gap in r²SCAN+rVV10 is usually too narrow, so it needn't be nearer the real one than the gap without."], "values": {"electron_mass_mₑ": 0.34, "electron_masses_by_direction_mₑ": {"in the ab plane": 0.31, "along c": 0.45}, "electron_density_of_states_mass_mₑ": 1.2, "effective_density_of_conduction_states_at_300_K_per_cm3": 3.3e+19, "conduction_bottom_at": "near k = (0.33, 0, 0.43)", "distance_to_the_next_conduction_band_eV": 0.84, "hole_mass_mₑ": 0.65, "hole_masses_by_direction_mₑ": {"in the ab plane": 0.52, "along c": 1.3}, "hole_density_of_states_mass_mₑ": 2.3, "effective_density_of_valence_states_at_300_K_per_cm3": 8.5e+19, "valence_top_at": "near k = (0.08, 0.08, 1.5)", "distance_to_the_next_valence_band_eV": 0.52}, "structure": {"cell": {"a": 5.187, "c": 18.793}, "sites": [["Rb", "3a", 0, 0, 0], ["Na", "3a", 0, 0, 0.4693], ["Tl", "3a", 0, 0, 0.2142], ["Sb", "3a", 0, 0, 0.7974]], "relaxed_in": "r²SCAN+rVV10", "starting_structure": "a calculated one from the Alexandria database"}, "ground_state": {"method": "r²SCAN+rVV10", "program": "dft", "energy_above_hull_meV_per_atom": 30, "magnetic_order": "none"}, "run_times": {"this_property": ["r²SCAN+rVV10 single point with band energies, 4 runs (4 atoms, 196 k-points): from 5 s (bands at 49 k-points) to 21 s (bands at 241 k-points) on 4 vCPUs, summing to 50 s.", "r²SCAN+rVV10 single point with band energies, 3 runs (4 atoms, 196 k-points): from 4 s (bands at 254 k-points) to 13 s (bands at 320 k-points) on 16 vCPUs, summing to 27 s.", "BoltzTraP2, band interpolation and Boltzmann transport (4 atoms, 2 bands, 758 irreducible k-points): 30 s on 4 vCPUs (AMD EPYC).", "Together these used 13 vCPU-minutes."]}}